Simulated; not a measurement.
{"formula": "Li2GeSiS4", "space_group": "Pmn2_1", "property": "orbital make-up of the electronic states", "method": {"name": "r²SCAN, with Löwdin's projections of the states", "program": "our DFT code", "known_error": "In our tests on 61 crystals, our DFT code and VASP agreed within 0.05 eV on a centre and 1 point on a share nine times in ten, but another choice of orbitals often changes a share by 10 to 60% of itself, and typically moves a centre by 0.1 eV, or by 0.3 for an early metal's d and 0.7 for a metal's p."}, "notes": ["Our DFT code projects the states on free atoms' orbitals, made orthogonal by Löwdin's method, and our own script averages over energy, so counts and shares are approximate.", "A shell's centre is the mean energy of the middle 80% of its filled states, over all its element's atoms, and its marks are the means around their 10% and 90% points. Its count includes its share of the bonds, so a formally empty shell has one too.", "Energies are from the valence-band top, and states are counted down to −17 eV. A shell may have gaps between its marks, so its centre is a mean and needn't be a level. Weight in a distant band can pull a mark far out, and the centre too.", "The shares of the highest filled and the lowest empty state are means over any states that are degenerate with them. Those within 0.3 eV can differ, since a flatter band nearby can outweigh that state.", "The rest of the states lies in shells that aren't named, such as most elements' outer s, or in no orbital, as between the atoms. Most metals' empty p shells aren't projected on, so their neighbours' counts and shares take in part of that weight.", "The remaining notes are on the crystal's structure and ground state.", "The gap in r²SCAN is typically 20 to 30% too narrow, by our tests."], "structure": {"cell": {"a": 8.799, "b": 6.378, "c": 5.806}, "sites": [["Li", "4b", 0.2469, 0.1842, 0], ["Ge", "2a", 0, 0.7151, 0.0104], ["Si", "2a", 0, 0.3431, 0.4819], ["S", "2a", 0, 0.3528, 0.1088], ["S", "2a", 0, 0.6645, 0.5949], ["S", "4b", 0.2028, 0.1926, 0.5815]], "relaxed_in": "r²SCAN", "starting_structure": "a calculated one from the Alexandria database"}, "values": {"filled_shells": {"Ge 4s": {"electrons_per_atom": 1.8, "centre_eV": -6.45, "lower_mark_eV": -11.2, "upper_mark_eV": -0.7}, "Ge 4p": {"electrons_per_atom": 1.9, "centre_eV": null, "lower_mark_eV": null, "upper_mark_eV": -1.0}, "Si 3p": {"electrons_per_atom": 2.2, "centre_eV": null, "lower_mark_eV": null, "upper_mark_eV": -2.9}, "S 3p": {"electrons_per_atom": 4.8, "centre_eV": -2.79, "lower_mark_eV": -5.9, "upper_mark_eV": -1.1}}, "shares_within_0.3_eV_of_the_valence_band_top_percent": {"S 3p": 65, "Ge 4s": 18, "Ge 4p": 10, "Si 3p": 2, "the rest": 5}, "shares_within_0.3_eV_of_the_conduction_band_bottom_percent": {"Ge 4p": 44, "S 3p": 19, "Si 3p": 8, "Ge 4s": 3, "the rest": 26}, "shares_of_the_highest_filled_state_percent": {"S 3p": 67, "Ge 4s": 19, "Ge 4p": 9, "Si 3p": 1, "the rest": 4}, "shares_of_the_lowest_empty_state_percent": {"Ge 4p": 41, "S 3p": 19, "Si 3p": 11, "Ge 4s": 3, "the rest": 27}}, "ground_state": {"method": "r²SCAN", "program": "our DFT code", "energy_above_hull_meV_per_atom": 33, "magnetic_order": "none"}, "notes_on_the_results": {"notes": ["Part of Ge 4p lies far down, among the s bands, which pull its lower mark down to −12.1 eV, and can pull its centre too, which comes out at −4.19 eV, so neither is given as a value.", "Part of Si 3p lies far down, among the s bands, which pull its lower mark down to −13.1 eV, and can pull its centre too, which comes out at −7.11 eV, so neither is given as a value."]}, "run_times": {"this_property": ["Our DFT code, r²SCAN single point with density of states (16 atoms, 60 k-points, 630-point k-mesh for the density of states): 49 s on 16 vCPUs (Intel Xeon)."]}}